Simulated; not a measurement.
{"formula": "Zn3V2O8", "space_group": "Cmce", "property": "thermal expansion", "method": {"name": "the quasi-harmonic approximation to first order (Grüneisen's relation), by finite displacements in r²SCAN", "program": "The DFT code for the forces and stresses, with our own scripts for the phonons and their sums", "known_error": "In our test of r²SCAN on 31 insulators without moments, mostly simple and all bonded in three dimensions, the mean coefficient near 300 K was typically 9% from the measured one, and nine in ten were within 20%, while the seven whose axes were compared, all uniaxial, were typically 1 × 10⁻⁶/K off along an axis and 4 at worst, which a crystal that expands more may exceed."}, "notes": ["The phonons are frozen waves at 3 special wavevectors, in supercells of up to 52 atoms, with the crystal pulled and pushed by up to 0.8%.", "The modes and the stiffness are kept as at 0 K, so above 300 K a real crystal's coefficient usually rises further than these do.", "The full quasi-harmonic approximation, which lets the crystal soften as it swells, tends to overshoot in insulators. Here the full approximation takes each frequency as a straight line in the strain. In our test on seven cubic crystals, a fifth to a third of its rise over the first-order value came from that simplification.", "The listed modes are at the volume of 0 K, and their Grüneisen parameters are for pressure from all sides. A single mode's is less sure than a group's, above all at a low frequency.", "Left out are defects, melting and other changes of phase, and any anharmonicity beyond the modes' shift with strain.", "A mean coefficient is over the directions, and at one temperature unless a range is named. The bulk moduli are Reuss's bound. Those at 0 and 300 K are the static lattice's at those temperatures' volumes, so they have only the softening that comes from swelling. The modes are grouped by frequency, and their Grüneisen parameters are weighted by heat capacity. Those, the thermal pressures and any compliances are at the volume of 0 K with zero-point motion, and the mean coefficient is the thermal pressure over three times the modulus there.", "Wavevectors q are in the reciprocal axes of the conventional cell. After ≡ comes the shortest equivalent one.", "The remaining notes are on the crystal's structure and ground state.", "In our tests on thirteen oxides of pentavalent V, the gap in r²SCAN was from 13% narrower than the measured one to 30% wider, and more often wider."], "caution": "Some of these results are doubtful; see the notes after them.", "values": {"mean_linear_expansion_at_300_K_1e-6_per_K": 10.0, "expansion_by_axis_at_300_K_1e-6_per_K": {"a": 20, "b": 9.3, "c": 0.6}, "thermal_pressure_by_axis_at_300_K_MPa_per_K": {"a": 4.3, "b": 3.5, "c": 3.3}, "compliances_at_0_K_per_TPa": {"S11": 8.41, "S22": 6.52, "S33": 9.15, "S12": -0.67, "S13": -4.15, "S23": -3.28}, "mean_linear_expansion_by_temperature_1e-6_per_K": {"100 K": 5.4, "200 K": 8.7, "300 K": 10.0, "400 K": 10.8, "500 K": 11.2, "700 K": 11.6, "1000 K": null, "1300 K": null}, "mean_linear_expansion_from_300_to_1000_K_1e-6_per_K": null, "fully_quasi_harmonic_expansion_at_300_K_1e-6_per_K": 10.8, "mean_gruneisen_parameter_at_300_K": 1.35, "mean_frequency_by_third_of_the_modes_cm-1": {"lowest": 146, "middle": 303, "highest": 656}, "gruneisen_parameter_by_third_of_the_modes": {"lowest": 1.8, "middle": 1.1, "highest": 0.8}, "part_of_mean_expansion_by_third_of_the_modes_1e-6_per_K": {"lowest": 5.7, "middle": 3.1, "highest": 1.3}, "thermal_pressure_at_300_K_MPa_per_K": 3.8, "zero_point_swelling_percent_of_volume": 0.74, "volume_at_300_K_Å3_per_atom": 11.22, "density_at_300_K_g_per_cm3": 4.85, "static_bulk_modulus_GPa": 130, "bulk_modulus_at_0_K_GPa": 127, "bulk_modulus_at_300_K_GPa": 123, "heat_capacity_at_constant_pressure_at_300_K_J_per_K_mol_atoms": 19.2, "specific_heat_at_300_K_J_per_g_K": 0.585, "calculated_wavevectors": [{"at": "q = (0, 0, 1/2)", "percent_of_zone": 25.0, "modes_as_cm-1_and_gruneisen_parameter": [[65, 0.1], [65, 0.1], [69, 0.6], [69, 0.6], [101, 2.0], [101, 2.0], [108, 2.6], [108, 2.6], [120, 2.5], [120, 2.5], [120, 1.0], [120, 1.0], [143, 1.8], [143, 1.8], [156, 1.9], [156, 1.9], [159, 1.0], [159, 1.0], [186, 0.48], [186, 0.48], [187, 2.74], [187, 2.74], [217, 1.03], [217, 1.03], [222, 2.02], [222, 2.02], [235, 0.66], [235, 0.66], [245, 1.55], [245, 1.55], [255, 1.15], [255, 1.15], [257, 1.67], [257, 1.67], [277, 1.3], [277, 1.3], [286, 1.53], [286, 1.53], [294, 1.95], [294, 1.95], [304, 1.79], [304, 1.79], [316, 0.11], [316, 0.11], [345, 0.73], [345, 0.73], [353, 0.41], [353, 0.41], [355, 0.87], [355, 0.87], [396, 1.07], [396, 1.07], [405, 0.82], [405, 0.82], [422, 1.0], [422, 1.0], [441, 0.62], [441, 0.62], [454, 0.7], [454, 0.7], [473, 1.07], [473, 1.07], [661, 1.11], [661, 1.11], [713, 0.92], [713, 0.92], [788, 0.47], [788, 0.47], [806, 0.9], [806, 0.9], [811, 0.44], [811, 0.44], [820, 0.83], [820, 0.83], [856, 0.48], [856, 0.48], [905, 0.44], [905, 0.44]]}, {"at": "q = (1, 0, 1/2) ≡ (0, 1, 1/2)", "percent_of_zone": 25.0, "modes_as_cm-1_and_gruneisen_parameter": [[80, 2.8], [80, 2.8], [86, 4.1], [86, 4.1], [95, 2.6], [95, 2.6], [104, 1.6], [104, 1.6], [123, 1.4], [123, 1.4], [125, 2.0], [125, 2.0], [135, 2.8], [135, 2.8], [162, 0.8], [162, 0.8], [170, 2.14], [170, 2.14], [178, 0.9], [178, 0.9], [184, 3.1], [184, 3.1], [199, 0.78], [199, 0.78], [216, 1.27], [216, 1.27], [227, 1.1], [227, 1.1], [235, 1.15], [235, 1.15], [249, 1.72], [249, 1.72], [254, 0.88], [254, 0.88], [269, 1.49], [269, 1.49], [286, 1.31], [286, 1.31], [318, 0.77], [318, 0.77], [319, 1.26], [319, 1.26], [341, 0.24], [341, 0.24], [341, 1.46], [341, 1.46], [349, 0.69], [349, 0.69], [372, 0.84], [372, 0.84], [388, 1.25], [388, 1.25], [395, 0.56], [395, 0.56], [430, 0.89], [430, 0.89], [444, 0.7], [444, 0.7], [465, 0.68], [465, 0.68], [478, 1.02], [478, 1.02], [650, 1.08], [650, 1.08], [679, 1.08], [679, 1.08], [775, 0.96], [775, 0.96], [781, 0.48], [781, 0.48], [818, 0.43], [818, 0.43], [833, 0.67], [833, 0.67], [856, 0.44], [856, 0.44], [911, 0.61], [911, 0.61]]}, {"at": "q = (1/2, 1/2, 1/2)", "percent_of_zone": 50.0, "modes_as_cm-1_and_gruneisen_parameter": [[86, 2.5], [86, 2.5], [96, 2.1], [96, 2.1], [106, 2.8], [106, 2.8], [111, 1.5], [111, 1.5], [121, 2.3], [121, 2.3], [134, 2.6], [134, 2.6], [158, 1.4], [158, 1.4], [159, 2.1], [159, 2.1], [169, 1.2], [169, 1.2], [171, 1.53], [171, 1.53], [202, 1.0], [202, 1.0], [202, 1.62], [202, 1.62], [213, 1.48], [213, 1.48], [223, 1.16], [223, 1.16], [242, 1.58], [242, 1.58], [257, 1.89], [257, 1.89], [266, 1.6], [266, 1.6], [266, 1.59], [266, 1.59], [290, 1.14], [290, 1.14], [301, 1.38], [301, 1.38], [307, 1.2], [307, 1.2], [323, 0.22], [323, 0.22], [348, 0.36], [348, 0.36], [354, 0.75], [354, 0.75], [376, 1.04], [376, 1.04], [390, 0.88], [390, 0.88], [405, 0.95], [405, 0.95], [429, 0.91], [429, 0.91], [438, 0.72], [438, 0.72], [452, 0.88], [452, 0.88], [459, 0.83], [459, 0.83], [655, 1.06], [655, 1.06], [662, 1.02], [662, 1.02], [787, 0.87], [787, 0.87], [793, 0.69], [793, 0.69], [836, 0.47], [836, 0.47], [842, 0.56], [842, 0.56], [850, 0.6], [850, 0.6], [901, 0.48], [901, 0.48]]}]}, "measured": ["The measured bulk modulus is 120 GPa, with its pressure derivative fixed at 4, by high-pressure x-ray diffraction (quoted by Sánchez-Martín et al., The Journal of Physical Chemistry C, 2023).", "Measured: bulk modulus 115 GPa (powder, high-pressure XRD to 15 GPa).", "Measured: bulk modulus 120 GPa (kagome staircase, orthorhombic, XRD under pressure).", "Measured: density 5000 kg/m³.", "Measured: density 5000 kg/m³, or 5 g/cm³.", "Measured: linear thermal expansion coefficient 18.1 10⁻⁶/K (298 to 873 K, mean coefficient).", "Measured: linear thermal expansion coefficient 13.2 10⁻⁶/K (along c, 299 to 873 K, mean coefficient)."], "structure": {"cell": {"a": 6.052, "b": 11.54, "c": 8.243}, "sites": [["Zn", "4a", 0, 0, 0], ["Zn", "8e", 0.25, 0.1361, 0.25], ["V", "8f", 0, 0.1223, 0.6202], ["O", "8f", 0, 0.0006, 0.7547], ["O", "8f", 0, 0.2501, 0.2277], ["O", "16g", 0.2284, 0.1183, 0.5011]], "relaxed_in": "r²SCAN", "starting_structure": "a calculated one from the Materials Project"}, "ground_state": {"method": "r²SCAN", "program": "dft", "energy_above_hull_meV_per_atom": 0, "magnetic_order": "none"}, "notes_on_the_results": {"notes": ["As a check, a set that samples the zone more coarsely (one special wavevector, in a supercell of 52 atoms) gives a mean coefficient of 10.1 × 10⁻⁶/K and a mean Grüneisen parameter of 1.36. Along an axis the two sets' coefficients differ by up to 1.2 × 10⁻⁶/K. Both sets were chosen by the learned potentials PET-OMAD and PET-MAD, which give 16.5 and 10.8 × 10⁻⁶/K for the mean coefficient, on structures that the potentials relaxed and DFT didn't.", "By 1000 K its length along an axis has changed by over 1.7%, beyond which this first-order theory isn't trusted. At face value, and if the crystal stays solid, its mean coefficients in 10⁻⁶/K are 11.8 at 1000 K, 11.9 at 1300 K and an average of 11.3 from 300 to 1000 K, none of which is counted as a result.", "In the coarser set of wavevectors, the Grüneisen parameters of the groups of modes differ by up to 0.02, and their mean frequencies by up to 2%.", "No mode at these wavevectors has a negative Grüneisen parameter.", "In DFT the crystal has no imaginary mode at the wavevectors that were calculated for these numbers, near the volume that zero-point motion gives it. It is stable throughout the zone in the learned potentials PET-OMAD, PET-MAD and PET-OMat, on structures that the potentials relaxed and DFT didn't.", "A separate calculation of its harmonic spectrum, by frozen waves, found no imaginary mode at its own wavevectors."]}, "run_times": {"this_property": ["The learned potential PET-OMAD, relaxation, and quasi-harmonic phonons in supercells (26-atom unit cell): 12 min on 4 vCPUs (AMD EPYC).", "The learned potential PET-MAD, relaxation, and quasi-harmonic phonons in supercells (26-atom unit cell): 12 min on 4 vCPUs (AMD EPYC).", "The learned potential PET-OMat, relaxation, and quasi-harmonic phonons in supercells (26-atom unit cell): 12 min on 4 vCPUs (AMD EPYC).", "r²SCAN single point, 36 runs (26 atoms, 90 k-points): from 18 s to 31 s on 4 vCPUs (AMD EPYC), summing to 15 min.", "r²SCAN single point, 396 runs (52 atoms): from 24 s (32 k-points, 525 eV cutoff) to 61 s (36 k-points) on 16 vCPUs, summing to 4.3 h.", "Together these used 72 vCPU-hours."]}}